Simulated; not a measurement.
{"step": "CH3CH(CH2)NC(CH3)NC(CH2)CH2* → CH3C(N)NC(CH2)CH2* + CH3CHCH2*", "face": "Cu(111)", "about": "Part of a network of reactions for the thermal atomic layer deposition of Cu on itself. The slab was cut from the crystal at rev-vdW-DF2's lattice (a = 3.608 Å), and is 6.2 Å thick, with its lowest 50% of atoms held. In rev-vdW-DF2's tests of this slab with Cl, CO and an adatom, a finer k-mesh than the energies' moved an energy of adsorption by up to 0.02 eV (1.4%), a wider cell (where the site was the same) by 0.03 eV (2.2%), and more held layers by 0.04 eV (3.0%), where the percentages are of those energies' mean size.", "method": "Plane-wave PAW DFT in our DFT code. rev-vdW-DF2 made the structures and vibrations, from starts that learned potentials proposed, and r²SCAN+rVV10, optB88-vdW and RPBE are single points on those structures. optB88-vdW is close kin to rev-vdW-DF2, so their agreement shows little, and RPBE has no dispersion, so it binds large fragments too weakly. A star marks what is adsorbed. Each fragment is alone in its cell on a clean face, where a film that grows is crowded and rough. Energies are electronic, with no zero-point energy unless they say so. The slab is Cu100, with its lowest 50 atoms held, in a cell of 1.41 nm² by 25 Å, with a dipole correction. Its k-mesh is 2×2 shifted for structures and 3×3 shifted for energies, which are extrapolated from a Gaussian smearing of 0.2 eV. Each energy had a search for lower electronic states. rev-vdW-DF2's also tested for a magnet, and the other methods have spin only where it found one. Wavenumbers are with the slab held still, so by the reduced mass the stretch of a bond to one of its atoms is too low, by up to about half where that atom is much the lighter. Reactants and products are each at their lowest found, and apart, from runs that aren't among those timed here. Atoms count as bonded within 1.22 times the sum of their covalent radii plus 0.1 Å, and hollows of different stacking aren't told apart.", "search": "The learned potential PET-MAD began 18 scans and 40 guesses with the bonds half made, and refined the lowest, which it also tried at 24 other places. Another learned potential climbed from 32 copies of the lowest tops. DFT tried 3 of the lowest paths, and a lower one may exist. Moves between sites and conformers are taken to be faster than the step. One calculator jumped between all these structures, which is the likely cause of any warning on its trajectory's energy.", "known_errors": ["Against 15 barriers of small molecules on Ru, Rh, Ir and NiAl, derived from measurements (three are those of functionals that match molecular beams, one of them RPBE), the mean absolute error was 0.41 eV (46% of the mean size) in rev-vdW-DF2, 0.50 (55%) in r²SCAN+rVV10, 0.35 (39%) in optB88-vdW and 0.16 (18%) in RPBE. On average rev-vdW-DF2 put the 7 from the gas 0.56 eV (77%) too low, the 5 splittings on the surface 0.29 eV (31%) too low and the 3 recombinations 0.28 eV (22%) too high. In rev-vdW-DF2, 29 differences between them of over 0.2 eV (0.87 on average) were 58% off, and 86% had the right sign. So rev-vdW-DF2 missed our pass mark (0.2 eV and 25%, with differences under 50% off and 85% right in sign). RPBE met it. Trends between faces are barely tested. No measured case had a halogen, a precursor or a large ligand, or was on Mo or a silicide.", "A random 162 steps were searched again on PET-MAD alone, about three times as hard and from another seed. In rev-vdW-DF2 its top was over 0.1 eV lower (about 14% of a typical barrier) in 24, and that much higher in 11. Only 10 of the lower ones were converged saddles that lead to the products, and those were at most 0.5 eV lower.", "As a test of the program alone, VASP made r²SCAN+rVV10 single points on the same structures for 1099 steps of smaller fragments without spin. Its barriers differed from our DFT code's by a mean 0.004 eV (0.6% of their mean size), and by at most 0.03."], "outcome": "The top is a saddle that was converged on DFT's forces, with a negative curvature along its mode. DFT relaxations from its two sides gave the structures before and after it. Those could stop at 0.05 eV/Å, so either may be a shelf and no true minimum.", "top_above_the_reactants_eV": {"rev-vdW-DF2": 1.29, "r²SCAN+rVV10": 1.28, "optB88-vdW": 1.27, "RPBE": 1.42, "range": "0.15 eV, 11% of their mean size (0.02 eV without RPBE)"}, "reaction_energy_eV": {"rev-vdW-DF2": 0.55, "r²SCAN+rVV10": 0.53, "optB88-vdW": 0.5, "RPBE": 0.3, "range": "0.25 eV, 53% of their mean size (0.05 eV without RPBE)", "signs": "agree"}, "rates": {"about": "By transition-state theory, at kT/h over the highest in free energy of the top and the two sides, with no tunnelling, diffusion or count of equivalent paths. Where two fragments meet, a constant is per site, and is to be multiplied by both coverages. The adsorbate's atoms vibrate harmonically on a rigid slab, with imaginary modes and those under 50 cm⁻¹ raised to that, which understates the entropy of what is loosely bound.", "°C": [200, 300, 400], "forward": {"rev-vdW-DF2_zero_point_change_to_the_top_eV": -0.09, "rev-vdW-DF2_prefactor_over_the_top_at_300_°C_per_s": "2.2e+13", "log10_rate_constant_per_s": {"rev-vdW-DF2": [0.4, 2.8, 4.4], "r²SCAN+rVV10": [0.5, 2.9, 4.5], "optB88-vdW": [0.6, 2.9, 4.6], "RPBE": [-0.9, 1.6, 3.5], "range": [1.5, 1.3, 1.1], "range_without_RPBE": [0.2, 0.1, 0.2]}}, "backward": {"rev-vdW-DF2_zero_point_change_to_the_top_eV": -0.01, "rev-vdW-DF2_prefactor_over_the_top_at_300_°C_per_s": "3.1e+11", "log10_rate_constant_per_s": {"rev-vdW-DF2": [3.7, 5.0, 6.0], "r²SCAN+rVV10": [3.6, 4.9, 5.9], "optB88-vdW": [3.3, 4.8, 5.7], "RPBE": [-0.3, 1.7, 3.2], "range": [4.0, 3.3, 2.8], "range_without_RPBE": [0.4, 0.2, 0.3]}}}, "in_rev-vdW-DF2": {"apart": {"CH3CH(CH2)NC(CH3)NC(CH2)CH2*": "C to 1 Cu (×3); N to 1 Cu (×2)", "CH3CHCH2*": "C to 1 Cu", "CH3C(N)NC(CH2)CH2*": "C to 1 Cu (×2); N to 3 Cu"}, "along_the_path": {"before": {"eV_against_the_top_on_the_structures_mesh": -1.32, "parting_N14–C15_Å": 1.47, "bonded": "C to 1 Cu (×3); N to 1 Cu (×2)"}, "top": {"eV_against_the_top_on_the_structures_mesh": 0.0, "parting_N14–C15_Å": 2.13, "bonded": "C to 1 Cu (×4); N to 1 Cu; N to 2 Cu"}, "after": {"eV_against_the_top_on_the_structures_mesh": -0.74, "parting_N14–C15_Å": 3.29, "bonded": "C to 1 Cu (×3); N to 1 Cu; N to 3 Cu"}}, "at_the_top": {"bonds_to_the_slab_Å": {"C1–Cu(s)": [2.16], "C4–Cu(s)": [2.28], "C5–Cu(s)": [2.09], "N8–Cu(s)": [2.01], "N14–Cu(s)": [1.96, 2.11], "C17–Cu(s)": [2.12]}, "own_bonds_Å": {"C1–C4": 1.41, "C4–C5": 1.45, "C4–N8": 1.41, "N8–C9": 1.36, "C9–C10": 1.51, "C9–N14": 1.34, "C15–C17": 1.42, "C15–C20": 1.5}, "bader_charge_e": -1.05, "bader_charges_e": {"C1": -0.16, "C4": 0.31, "C5": -0.17, "N8": -1.11, "C9": 0.9, "C10": 0.02, "N14": -1.05, "C15": 0.07, "C17": -0.18, "C20": 0.03}, "work_function_eV": {"clean": 5.04, "with_it": 4.09}, "d_band_centre_of_the_bonded_atoms_when_clean_eV": -2.45, "largest_move_of_a_slab_atom_Å": 0.16, "wavenumbers_cm-1": "384i 54 59 68 93 105 156 170 171 191 214 244 271 304 308 331 390 422 433 448 527 555 573 631 640 653 727 790 802 807 873 880 928 931 957 976 981 995 1011 1030 1148 1198 1227 1276 1299 1324 1335 1345 1365 1411 1411 1421 1430 1433 1440 1443 2915 2951 2965 2968 2994 3017 3019 3038 3043 3049 3071 3076 3132", "structure_Å": "C1 0.00 0.00 2.20; H2 0.22 -1.05 2.37; H3 0.75 0.70 2.57; C4 -1.34 0.44 2.11; C5 -1.68 1.85 2.12; H6 -2.70 2.06 2.47; H7 -0.93 2.50 2.58; N8 -2.40 -0.43 1.78; C9 -2.53 -1.72 2.19; C10 -1.82 -2.20 3.43; H11 -1.00 -2.89 3.15; H12 -1.40 -1.37 4.01; H13 -2.51 -2.77 4.07; N14 -3.38 -2.55 1.55; C15 -4.76 -3.45 2.90; H16 -3.91 -3.93 3.39; C17 -5.67 -4.32 2.24; H18 -5.48 -5.39 2.37; H19 -6.72 -4.05 2.36; C20 -5.28 -2.18 3.49; H21 -5.94 -1.67 2.77; H22 -4.50 -1.47 3.79; H23 -5.88 -2.42 4.38; Cu(s) -0.28 0.31 0.09; Cu(s) -1.71 2.51 0.14; Cu(s) -3.09 0.28 0.03; Cu(s) -4.36 -1.89 -0.01; Cu(s) -2.95 -4.07 0.16; Cu(s) -5.60 -4.15 0.13"}}, "notes": ["Whatever has over nine atoms other than H is in a wider cell than the rest. Each energy is taken against its own cell's clean slab."], "run_times": ["a search for a fragment's poses with the learned potential PET-MAD (123 atoms): 1,434 s on 16 vCPUs (Intel Xeon).", "a search for a step's saddles with the learned potential PET-MAD (123 atoms): 2,252 s on 16 vCPUs (Intel Xeon).", "rev-vdW-DF2 search for a saddle and its ends in our DFT code, with the learned potential PET-MAD choosing the steps (123 atoms): 2,605 s on 16 vCPUs (Intel Xeon).", "rev-vdW-DF2 relaxation of a slab in our DFT code (100 atoms): 52 s on 16 vCPUs (AMD EPYC).", "rev-vdW-DF2 single point on a slab in our DFT code, with a search for lower electronic states, 3 runs (100 to 123 atoms): 39 to 812 s each on 16 vCPUs (AMD EPYC, Intel Xeon).", "r²SCAN+rVV10 single point on a slab in our DFT code, with a search for lower electronic states, 2 runs (100 to 123 atoms): 264 to 547 s each on 16 vCPUs (AMD EPYC, Intel Xeon).", "optB88-vdW single point on a slab in our DFT code, with a search for lower electronic states, 2 runs (100 to 123 atoms): 194 to 227 s each on 16 vCPUs (Intel Xeon).", "RPBE single point on a slab in our DFT code, with a search for lower electronic states, 2 runs (100 to 123 atoms): 118 to 148 s each on 16 vCPUs (Intel Xeon).", "searches for saddles and their ends with a learned potential, and not DFT (123 atoms): 23 s on one shared H100.", "rev-vdW-DF2 force constants of an adsorbate by finite differences in our DFT code, 4 runs (123 atoms): 1,411 to 2,815 s each on 16 vCPUs (AMD EPYC, Intel Xeon)."]}